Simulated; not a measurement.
{"material": "amorphous Mg₀.₇Zn₀.₃O₁ on GaN", "family": "amorphous insulators on GaN and silicon carbide", "design": {"channel": "GaN", "host": "Mg", "guest": "Zn", "share": 0.3, "nitrogen": 0}, "what": "one cell of amorphous Mg₀.₇Zn₀.₃O₁", "formula": "Mg47Zn20O67", "method": "Quenched from the melt with the learned potential PET-MAD, which also gave the vibrations, and relaxed with its cell in r²SCAN (our DFT code). The gap with vibrations is from one snapshot, so its difference from the gap at rest is noisy. A gap is at Γ. It passes over one filled level for every 20 anions, and up to as many empty ones that are spread over fewer than ten atoms. The optical permittivity is from r²SCAN in VASP.", "check_against_measurements": {"summary": "Barriers for holes were compared with 18 photoemission values from three groups, mostly of simple oxides on GaN. A change of insulator within one group's values was 0.63 eV off, against 1.03 eV for predicting no change, but among the metal oxides alone it was hardly better than predicting no change. Barriers for electrons failed the same check (1.6 eV off, no better than no change), and oxynitrides, the interface's own dipole and the other properties are unchecked.", "properties": {"barrier for holes": {"bar": "missed, with an error in a change of 0.63 eV, where 0.5 was allowed and predicting no change gives 1.03", "least_change_taken_as_resolved": "0.65 eV"}}, "failed": {"barrier for electrons": "an error in a change of 1.63 eV, against a bar of 0.50 and 1.60 for predicting no change"}}, "known_limit": "Against 12 measured cases on GaN and SiC, ten of this method's conduction edges were within about 0.8 eV, as often high as low. MgO's was about 3 eV too low, and that of an oxide of Al and Ti 1.5 eV too high. So a change in the barrier for electrons between insulators was no better than predicting none.", "caveats": ["By our own rule, a cell is partly crystallised if its cations' strongest Bragg peak is over half a perfect crystal's. Glassy ones have 0.15 to 0.4 of it, and some lie between.", "The hybrid's gaps of these glasses can miss those of real films by about 2 eV either way. Silica's is 9.9 eV against a measured 8.9 (Afanas'ev and Stesmans, 2000), and MgO's barriers on GaN are 2.3 eV for holes and 0.1 for electrons, against a measured 1.2 and 2.8 (Supardan and colleagues, 2019)."], "quench_ps": 15.0, "partly_crystallised": false, "density_g_cm3": 3.71, "optical_permittivity_zz": 3.239, "gap_ev": {"r2scan": 2.493, "hse06": 3.592, "dielectric_dependent_pbe0": 4.88, "dielectric_dependent_pbe0_with_vibrations": 4.58}, "cations": {"Mg": {"anions_around": 4.532, "median_bond_angstrom": 2.012}, "Zn": {"anions_around": 3.9, "median_bond_angstrom": 1.977}}, "largest_force_left_ev_angstrom": 0.022, "structure_from_learned_potential": {"lattice_angstrom": [[11.682, 0.0, 0.0], [0.0, 11.682, 0.0], [0.0, 0.0, 11.682]], "sites_fractional": [["Mg", 0.9218, 0.8946, 0.5598], ["Mg", 0.2106, 0.1999, 0.967], ["O", 0.6195, 0.5741, 0.9077], ["O", 0.3842, 0.361, 0.174], ["O", 0.7494, 0.8636, 0.5323], ["O", 0.5214, 0.7496, 0.0724], ["Zn", 0.8707, 0.4361, 0.8645], ["Mg", 0.7226, 0.0324, 0.5083], ["Mg", 0.3727, 0.0483, 0.0636], ["O", 0.7942, 0.8508, 0.0811], ["O", 0.6944, 0.0921, 0.661], ["Mg", 0.7147, 0.1819, 0.2333], ["O", 0.3598, 0.926, 0.9422], ["Mg", 0.0488, 0.6856, 0.9157], ["Zn", 0.4967, 0.8772, 0.827], ["O", 0.1879, 0.1443, 0.8099], ["Mg", 0.8916, 0.609, 0.709], ["O", 0.9887, 0.2957, 0.4385], ["Mg", 0.7092, 0.6953, 0.8389], ["O", 0.884, 0.1725, 0.1928], ["O", 0.0864, 0.2867, 0.209], ["O", 0.9914, 0.4753, 0.7599], ["O", 0.7546, 0.5982, 0.1362], ["Mg", 0.364, 0.5107, 0.2778], ["O", 0.0453, 0.7381, 0.1986], ["Zn", 0.0364, 0.9111, 0.8033], ["O", 0.9494, 0.7306, 0.6144], ["Mg", 0.8489, 0.1964, 0.0216], ["Mg", 0.4629, 0.8275, 0.2087], ["O", 0.5516, 0.0569, 0.4789], ["O", 0.5016, 0.5177, 0.6589], ["Zn", 0.547, 0.0455, 0.315], ["Mg", 0.5385, 0.1349, 0.7174], ["O", 0.3878, 0.5591, 0.9907], ["O", 0.2515, 0.3943, 0.6509], ["Mg", 0.1961, 0.8991, 0.0041], ["Zn", 0.7277, 0.8567, 0.3617], ["Mg", 0.2616, 0.7494, 0.7513], ["Mg", 0.5503, 0.3694, 0.2124], ["O", 0.0769, 0.866, 0.4759], ["Zn", 0.2644, 0.484, 0.4933], ["O", 0.0302, 0.5503, 0.0309], ["Mg", 0.7507, 0.4147, 0.4277], ["Mg", 0.0385, 0.3668, 0.0246], ["O", 0.5978, 0.3741, 0.0486], ["Mg", 0.9292, 0.3175, 0.273], ["Mg", 0.4642, 0.5642, 0.831], ["Mg", 0.9595, 0.857, 0.1033], ["O", 0.4485, 0.3951, 0.8426], ["Mg", 0.2187, 0.381, 0.1807], ["O", 0.603, 0.7814, 0.2892], ["Zn", 0.1001, 0.7118, 0.5481], ["Zn", 0.7484, 0.9936, 0.0338], ["Mg", 0.8123, 0.6079, 0.2944], ["O", 0.7432, 0.3518, 0.2669], ["Mg", 0.6688, 0.4969, 0.6289], ["O", 0.5442, 0.2292, 0.313], ["O", 0.4979, 0.7864, 0.5448], ["O", 0.1758, 0.6251, 0.8268], ["Zn", 0.8923, 0.047, 0.3105], ["O", 0.0245, 0.2011, 0.9812], ["O", 0.2659, 0.7133, 0.5899], ["O", 0.5254, 0.5343, 0.2293], ["Mg", 0.0566, 0.1224, 0.1416], ["O", 0.0402, 0.8533, 0.9528], ["Mg", 0.5631, 0.2105, 0.9824], ["Mg", 0.775, 0.9936, 0.7702], ["Mg", 0.5389, 0.5721, 0.0615], ["Mg", 0.9798, 0.1603, 0.5525], ["O", 0.6793, 0.1347, 0.0752], ["O", 0.876, 0.6587, 0.8732], ["Zn", 0.5565, 0.6312, 0.3623], ["Mg", 0.6748, 0.754, 0.1351], ["O", 0.7169, 0.0266, 0.3185], ["Zn", 0.0099, 0.8318, 0.3303], ["O", 0.3126, 0.8109, 0.2875], ["Zn", 0.918, 0.381, 0.6431], ["O", 0.3945, 0.1929, 0.9893], ["Zn", 0.4634, 0.9473, 0.567], ["Mg", 0.5577, 0.2292, 0.4865], ["O", 0.6192, 0.2312, 0.8286], ["O", 0.2026, 0.055, 0.0751], ["O", 0.1144, 0.545, 0.5331], ["O", 0.4319, 0.2238, 0.6017], ["Zn", 0.2012, 0.2432, 0.6845], ["Mg", 0.1461, 0.256, 0.3806], ["Mg", 0.81, 0.6834, 0.5159], ["Zn", 0.9998, 0.4698, 0.4479], ["O", 0.6715, 0.3327, 0.5492], ["O", 0.9393, 0.987, 0.7049], ["O", 0.8605, 0.4971, 0.5456], ["Zn", 0.3761, 0.2443, 0.2889], ["Mg", 0.1449, 0.5122, 0.7079], ["Zn", 0.868, 0.6033, 0.024], ["O", 0.389, 0.5998, 0.4229], ["Mg", 0.2137, 0.7204, 0.1936], ["O", 0.1897, 0.9028, 0.7366], ["Mg", 0.2975, 0.015, 0.8055], ["O", 0.7498, 0.4155, 0.7591], ["O", 0.0072, 0.9709, 0.2204], ["Mg", 0.3413, 0.776, 0.4503], ["Zn", 0.9798, 0.1389, 0.827], ["O", 0.8376, 0.068, 0.9085], ["O", 0.7003, 0.5775, 0.422], ["O", 0.9171, 0.2292, 0.6951], ["O", 0.2308, 0.7385, 0.0324], ["Mg", 0.2945, 0.9792, 0.3117], ["O", 0.2681, 0.1408, 0.346], ["Mg", 0.3843, 0.3733, 0.9951], ["O", 0.2071, 0.3752, 0.0061], ["Mg", 0.2214, 0.5588, 0.9962], ["Mg", 0.6168, 0.4011, 0.8716], ["O", 0.2153, 0.5512, 0.1981], ["O", 0.3156, 0.9569, 0.4848], ["Mg", 0.4163, 0.3729, 0.6851], ["Zn", 0.3243, 0.1334, 0.5089], ["Zn", 0.4266, 0.6416, 0.5935], ["O", 0.2672, 0.3781, 0.3673], ["O", 0.8631, 0.3727, 0.0135], ["O", 0.8928, 0.0464, 0.4735], ["O", 0.1531, 0.1402, 0.5567], ["O", 0.7258, 0.654, 0.6698], ["O", 0.6612, 0.8575, 0.7963], ["O", 0.419, 0.729, 0.8075], ["O", 0.8612, 0.7531, 0.3606], ["Mg", 0.0485, 0.5724, 0.1977], ["Mg", 0.3865, 0.7381, 0.9762], ["O", 0.4355, 0.9949, 0.2099], ["Mg", 0.1721, 0.9616, 0.5744], ["Mg", 0.6396, 0.7945, 0.6353], ["Mg", 0.7365, 0.25, 0.7036], ["O", 0.939, 0.4943, 0.2931], ["Mg", 0.7435, 0.4272, 0.1154], ["O", 0.4427, 0.0003, 0.7249]]}, "structure_after_r2scan": {"lattice_angstrom": [[11.687, 0.061, -0.121], [0.061, 11.512, -0.069], [-0.121, -0.069, 11.72]], "sites_fractional": [["Mg", 0.9219, 0.9039, 0.5712], ["Mg", 0.2028, 0.2048, 0.9582], ["O", 0.6294, 0.559, 0.9085], ["O", 0.3736, 0.3563, 0.1685], ["O", 0.7572, 0.8612, 0.5346], ["O", 0.5307, 0.75, 0.0724], ["Zn", 0.8024, 0.4936, 0.8923], ["Mg", 0.7251, 0.0352, 0.5041], ["Mg", 0.3669, 0.0455, 0.0621], ["O", 0.8106, 0.8329, 0.0856], ["O", 0.6969, 0.086, 0.659], ["Mg", 0.7169, 0.1766, 0.2205], ["O", 0.3648, 0.9242, 0.9345], ["Mg", 0.0342, 0.6645, 0.8908], ["Zn", 0.4977, 0.8853, 0.8281], ["O", 0.1869, 0.1501, 0.7985], ["Mg", 0.8859, 0.6171, 0.7115], ["O", 0.9826, 0.2987, 0.4296], ["Mg", 0.6912, 0.6997, 0.8371], ["O", 0.8829, 0.1696, 0.1743], ["O", 0.0942, 0.2729, 0.216], ["O", 0.0011, 0.4901, 0.79], ["O", 0.7479, 0.5973, 0.1377], ["Mg", 0.3568, 0.5044, 0.2802], ["O", 0.0463, 0.7396, 0.2059], ["Zn", 0.0325, 0.8769, 0.7883], ["O", 0.9786, 0.749, 0.6738], ["Mg", 0.8676, 0.2056, 0.0039], ["Mg", 0.4587, 0.8198, 0.2099], ["O", 0.5546, 0.053, 0.4675], ["O", 0.5067, 0.5111, 0.6618], ["Zn", 0.5503, 0.048, 0.2982], ["Mg", 0.5423, 0.1325, 0.7134], ["O", 0.3957, 0.5576, 0.988], ["O", 0.252, 0.4008, 0.6519], ["Mg", 0.197, 0.8918, 0.9864], ["Zn", 0.7306, 0.8571, 0.3636], ["Mg", 0.2733, 0.7527, 0.7536], ["Mg", 0.5429, 0.3641, 0.2058], ["O", 0.068, 0.863, 0.4881], ["Zn", 0.263, 0.4931, 0.4967], ["O", 0.0185, 0.5676, 0.029], ["Mg", 0.7596, 0.3994, 0.4263], ["Mg", 0.0265, 0.4, 0.9525], ["O", 0.5999, 0.3601, 0.049], ["Mg", 0.9347, 0.3164, 0.2618], ["Mg", 0.4662, 0.5559, 0.832], ["Mg", 0.9775, 0.8615, 0.1022], ["O", 0.4484, 0.3853, 0.8393], ["Mg", 0.2066, 0.378, 0.1617], ["O", 0.6026, 0.7788, 0.2949], ["Zn", 0.103, 0.7159, 0.5635], ["Zn", 0.7491, 0.9852, 0.0403], ["Mg", 0.8087, 0.5986, 0.295], ["O", 0.7495, 0.3455, 0.2637], ["Mg", 0.6706, 0.4922, 0.6242], ["O", 0.5402, 0.2306, 0.3101], ["O", 0.5013, 0.7878, 0.5474], ["O", 0.189, 0.6318, 0.834], ["Zn", 0.8963, 0.0503, 0.3091], ["O", 0.0274, 0.2159, 0.9585], ["O", 0.2723, 0.7046, 0.5957], ["O", 0.5176, 0.5302, 0.2278], ["Mg", 0.0605, 0.1215, 0.1384], ["O", 0.0416, 0.8335, 0.9471], ["Mg", 0.5578, 0.1939, 0.9834], ["Mg", 0.7768, 0.9992, 0.7817], ["Mg", 0.5456, 0.5715, 0.065], ["Mg", 0.9772, 0.1747, 0.5448], ["O", 0.6388, 0.0952, 0.0927], ["O", 0.8528, 0.6568, 0.8761], ["Zn", 0.5545, 0.6235, 0.3625], ["Mg", 0.6772, 0.7577, 0.1456], ["O", 0.7236, 0.0253, 0.3172], ["Zn", 0.0062, 0.8297, 0.3378], ["O", 0.3155, 0.8047, 0.2982], ["Zn", 0.913, 0.395, 0.6837], ["O", 0.3862, 0.1888, 0.9806], ["Zn", 0.4649, 0.9528, 0.5601], ["Mg", 0.5563, 0.2275, 0.48], ["O", 0.6259, 0.2163, 0.8329], ["O", 0.1944, 0.0513, 0.0561], ["O", 0.1098, 0.5497, 0.5388], ["O", 0.4358, 0.2228, 0.5972], ["Zn", 0.1971, 0.2511, 0.6766], ["Mg", 0.1472, 0.2566, 0.3797], ["Mg", 0.7936, 0.678, 0.5121], ["Zn", 0.9946, 0.4692, 0.4555], ["O", 0.6783, 0.3234, 0.5459], ["O", 0.9415, 0.9955, 0.7179], ["O", 0.8673, 0.5085, 0.5642], ["Zn", 0.3695, 0.2475, 0.29], ["Mg", 0.1484, 0.5202, 0.7123], ["Zn", 0.8679, 0.6593, 0.0429], ["O", 0.3928, 0.5966, 0.4267], ["Mg", 0.2127, 0.7222, 0.2007], ["O", 0.1938, 0.9049, 0.7391], ["Mg", 0.3006, 0.0228, 0.8045], ["O", 0.7491, 0.4117, 0.7572], ["O", 0.0155, 0.9743, 0.2265], ["Mg", 0.3432, 0.7717, 0.458], ["Zn", 0.0019, 0.1321, 0.8105], ["O", 0.8324, 0.0613, 0.9262], ["O", 0.6998, 0.5632, 0.4221], ["O", 0.9206, 0.2336, 0.6906], ["O", 0.253, 0.7477, 0.049], ["Mg", 0.2968, 0.9747, 0.318], ["O", 0.2703, 0.1382, 0.3484], ["Mg", 0.3794, 0.3719, 0.9889], ["O", 0.1997, 0.3858, 0.9914], ["Mg", 0.2288, 0.5733, 0.0015], ["Mg", 0.6129, 0.3817, 0.871], ["O", 0.2118, 0.5492, 0.1931], ["O", 0.3105, 0.9545, 0.49], ["Mg", 0.4149, 0.3707, 0.681], ["Zn", 0.323, 0.1349, 0.5087], ["Zn", 0.4384, 0.6415, 0.5988], ["O", 0.2699, 0.3793, 0.3752], ["O", 0.8557, 0.3795, 0.0003], ["O", 0.8947, 0.0498, 0.474], ["O", 0.1502, 0.1464, 0.5504], ["O", 0.721, 0.6589, 0.6679], ["O", 0.6609, 0.865, 0.7999], ["O", 0.4346, 0.7252, 0.807], ["O", 0.8595, 0.7436, 0.3668], ["Mg", 0.0446, 0.5716, 0.1941], ["Mg", 0.3971, 0.7407, 0.9746], ["O", 0.426, 0.9886, 0.2095], ["Mg", 0.1701, 0.9666, 0.5787], ["Mg", 0.6421, 0.8084, 0.6373], ["Mg", 0.7427, 0.245, 0.7], ["O", 0.9413, 0.4933, 0.2936], ["Mg", 0.7466, 0.4242, 0.1144], ["O", 0.4416, 0.0025, 0.7194]]}, "run_times": ["r²SCAN and HSE06 on the channel's crystal in our DFT code (4 atoms): 11 s on 16 vCPUs (Intel Xeon).", "melt, quench and vibrations of the glass with PET-MAD, 6 runs (134 atoms): 1,237 to 2,150 s each on 4 vCPUs (AMD EPYC, Intel Xeon).", "r²SCAN relaxation of the glass in our DFT code, 6 runs (134 atoms): 234 to 1,170 s each on 16 vCPUs (Intel Xeon).", "levels of the glass in our DFT code, once with HSE06 and twice with dielectric-dependent PBE0, 6 runs (134 atoms): 468 to 770 s each on 16 vCPUs (Intel Xeon).", "melt and quench of the insulator on the channel with PET-MAD, 10 runs (317 atoms): 595 to 2,212 s each on 16 vCPUs (AMD EPYC, Intel Xeon).", "r²SCAN relaxation of the stack in our DFT code, 10 runs (407 atoms): 299 to 1,074 s each on 16 vCPUs (Intel Xeon)."]}